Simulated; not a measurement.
{"formula": "CaMg2Zn2In2", "space_group": "R-3m", "property": "electric field gradients and quadrupole couplings", "method": {"name": "r²SCAN", "program": "dft", "known_error": "In our tests on 74 crystals, 83 quadrupole couplings of various elements lay typically 10% from the measured ones, and within 25% four times in five, though small ones can be far off."}, "notes": ["The gradients are for atoms at rest. Vzz is the tensor's principal value of largest size. A coupling is the size of eQVzz/h, for the isotope's tabulated quadrupole moment Q (Stone, IAEA, INDC(NDS)-0833, 2021).", "Spin–orbit coupling is left out, which can move the gradients at and beside In. In our tests it moved some heavy elements' by next to nothing, and Bi's in Bi₂Se₃ by over half."], "caution": "Some of these results are doubtful; see the notes after them.", "values": {"sites": {"Ca": {"Vzz_1e21_V_per_m2": -0.12, "asymmetry": 0.0, "isotope": "43Ca", "quadrupole_coupling_size_MHz": 0.115, "highest_NQR_line_MHz": 0.025}, "Mg": {"Vzz_1e21_V_per_m2": -0.28, "asymmetry": 0.0, "isotope": "25Mg", "quadrupole_coupling_size_MHz": 1.33, "highest_NQR_line_MHz": 0.399}, "Zn": {"Vzz_1e21_V_per_m2": 7.75, "asymmetry": 0.0, "isotope": "67Zn", "quadrupole_coupling_size_MHz": 22.9, "highest_NQR_line_MHz": 6.86}, "In": {"Vzz_1e21_V_per_m2": 2.7, "asymmetry": 0.0, "Vzz_axis": "along c", "isotope": "115In", "quadrupole_coupling_size_MHz": 50.4, "highest_NQR_line_MHz": 8.41}}}, "structure": {"cell": {"a": 4.607, "c": 26.157}, "sites": [["Ca", "3a", 0, 0, 0], ["Mg", "6c", 0, 0, 0.1344], ["Zn", "6c", 0, 0, 0.4091], ["In", "6c", 0, 0, 0.2523]], "relaxed_in": "r²SCAN", "starting_structure": "a calculated one from the Alexandria database"}, "ground_state": {"method": "r²SCAN", "program": "dft", "energy_above_hull_meV_per_atom": 77, "magnetic_order": "none"}, "notes_on_the_results": {"notes": ["By Löwdin's projections, In's p orbital along the axis of Vzz holds 1.29 electrons, and the two across it 1.21 each on average. These counts move charge from anions to cations, so they compare only between sites with like neighbours, and to about 0.03 electron. In our tests an imbalance of under 0.2 electron followed the gradient poorly.", "At Ca, Mg and Zn, a coarser mesh of k-points may change the gradient by up to a quarter, or by 0.04 × 10²¹ V/m² where it is small."]}, "run_times": {"this_property": ["r²SCAN single point with electric field gradients (7 atoms, 2,916 k-points): 7 s on 16 vCPUs (AMD EPYC).", "r²SCAN single point with electric field gradients (7 atoms, 1,372 k-points): 14 s on 4 vCPUs (AMD EPYC).", "r²SCAN single point (7 atoms, 578 k-points): 18 s on 4 vCPUs (Intel Xeon).", "Together these used 4.0 vCPU-minutes."]}}